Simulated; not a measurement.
{"formula": "KLaSiSe4", "space_group": "P2_1", "property": "second-order optical susceptibility", "method": {"name": "r²SCAN perturbation theory to third order, for the electrons at low frequency with the ions held, on the structure from r²SCAN+rVV10", "program": "The DFT code, with our own scripts for the figures over directions", "known_error": "In our tests on 17 crystals with gaps over 1.5 eV in r²SCAN, a main entry was typically 15% from the one measured with infrared light and at worst 3 times it, in NaNO₂, and small entries were far rougher."}, "notes": ["The response has local fields but no excitons, and keeps r²SCAN's own gap, which is about 2.6 eV on its k-mesh, though a mesh can miss the band edges.", "d is half of χ⁽²⁾, in Voigt's notation with x along a, y along b and z normal to both. Symmetry, and Kleinman's at low frequency, gives the entries that aren't listed, and all change sign in the inverted crystal.", "A powder's d is Kurtz and Perry's root mean square over orientations, which ignores phase matching. The largest d is a size, without its sign.", "Miller's ratio is the powder's d over the cube of the mean linear susceptibility.", "The remaining notes are on the crystal's structure and ground state.", "The gap in r²SCAN+rVV10 is typically 20 to 30% too narrow, by our tests."], "values": {"powder_d_pm_per_V": 3.03, "largest_d_with_pump_and_harmonic_polarised_alike_pm_per_V": 5.48, "light_polarised_for_that_d": "along b", "d_pm_per_V": {"d22": 5.48, "d16": -3.25, "d23": -2.23, "d14": 0.25}, "refractive_indices_for_light_polarised": {"at θ = 3° from z and φ = 0° from x": 2.063, "along b": 2.319, "at θ = 87° from z and φ = 180° from x": 2.352}, "miller_ratio_pm_per_V": 0.045}, "structure": {"cell": {"a": 6.812, "b": 6.967, "c": 8.915, "beta": 107.93}, "sites": [["K", "2a", 0.2325, 0, 0.4342], ["La", "2a", 0.2688, 0.0103, 0.947], ["Si", "2a", 0.2877, 0.4829, 0.1892], ["Se", "2a", 0.0922, 0.4814, 0.3506], ["Se", "2a", 0.099, 0.449, 0.9305], ["Se", "2a", 0.4769, 0.7411, 0.7611], ["Se", "2a", 0.4883, 0.75, 0.2269]], "relaxed_in": "r²SCAN+rVV10", "starting_structure": "a calculated one from the Materials Project"}, "ground_state": {"method": "r²SCAN+rVV10", "program": "dft", "energy_above_hull_meV_per_atom": 0, "magnetic_order": "none"}, "run_times": {"this_property": ["r²SCAN DFPT Raman tensors and χ⁽²⁾ with their ground state (14 atoms, 48 k-points, further k-points of its own for the field's response): 8.0 min on 16 vCPUs (AMD EPYC)."]}}